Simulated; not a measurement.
{"formula": "Ba4SrPa3O12", "space_group": "Im-3m", "property": "plasma frequency and Fermi velocity", "method": {"name": "r²SCAN", "program": "The DFT code and BoltzTraP2 26.3.1", "known_error": "In our tests on 28 metals, its plasma frequencies missed the measured ones by 13% in the median and were mostly too high, most of all in the magnets Fe and FeSn, at 1.7 and 2.6 times the measured."}, "notes": ["BoltzTraP2 interpolated the bands from 163 irreducible k-points. The sums over the Fermi surface are at 300 K, without spin–orbit coupling. The plasma frequency is Drude's, unscreened. All electrons are taken to have one mean free path λ, which isn't calculated. Correlations that make electrons heavier are left out.", "In reality an actinide's 5f bands are much changed by spin–orbit coupling and by correlation, which are left out, so these figures are only a rough guide wherever those bands reach the Fermi level.", "These are the figures of the magnetic order that is given, and can change much with that order.", "The remaining notes are on the crystal's structure and ground state.", "Few compounds of Pa have been made, so a missing competing phase is likelier than usual.", "r²SCAN can give a metal moments that are too large, or that the real one lacks, and can choose the wrong order."], "caution": "The crystal's structure or ground state is in some doubt; see the notes after the results.", "structure": {"cell": {"a": 8.972}, "sites": [["Ba", "8c", 0.25, 0.25, 0.25], ["Sr", "2a", 0, 0, 0], ["Pa", "6b", 0, 0.5, 0.5], ["O", "12d", 0.25, 0, 0.5], ["O", "12e", 0.2669, 0, 0]], "relaxed_in": "r²SCAN", "starting_structure": "a calculated one from the Alexandria database"}, "values": {"plasma_frequency_eV": 0.57, "rms_fermi_velocity_1e5_m_per_s": 0.49, "resistivity_times_mean_free_path_1e-16_ohm_m2": 80.2, "spin_polarisation_of_current_percent": 34}, "ground_state": {"method": "r²SCAN", "program": "dft", "energy_above_hull_meV_per_atom": 44, "magnetic_order": "ferrimagnetic", "kind_of_order_is_decided_in_this_method": false}, "notes_on_the_results": {"notes": ["The mean plasma frequency is 0.46 eV for the majority spin and 0.33 eV for the minority spin, which add in squares. In these sums the two spins have 0.61 and 0.31 states per eV and atom, with root-mean-square velocities of 0.49 and 0.49 × 10⁵ m/s. With one relaxation time, the current's spin polarisation is 34%, in favour of the majority spin.", "The remaining notes are on the crystal's structure and ground state.", "The magnetic order is undecided, since the lowest states are too close to rank with confidence.", "The ground state's Fermi level lies less than 0.1 eV above a gap of about 3.5 eV, with 1 electron between them for every 20 atoms. A functional without exact exchange, or a high symmetry, can spread out a carrier that the real crystal traps. r²SCAN puts the filled 5f levels of protactinium too high and the empty ones too low, which can close a gap, and then makes its magnetic order unreliable. Such salts are usually insulators, so the real crystal may well have a gap."]}, "run_times": {"this_property": ["r²SCAN single point with band energies, 5 runs (20 atoms, 7×7×7 k-mesh, spin-polarised): from 44 s (bands at 75 k-points) to 5.2 min (bands at 320 k-points) on 16 vCPUs (Intel Xeon), summing to 11 min.", "BoltzTraP2, band interpolation and Boltzmann transport, 3 runs (20 atoms, 7 bands): from 3 s (30 irreducible k-points) to 4 s (75 irreducible k-points) on 4 vCPUs (AMD EPYC), summing to 10 s.", "Together these used 2.8 vCPU-hours."]}}